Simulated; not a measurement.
{"formula": "C28H24Cd2N6O12", "space_group": "P-1", "property": "effective masses", "method": {"name": "r²SCAN+rVV10 without spin–orbit coupling or phonons, as the bare bands' conductivity masses, averaged over each edge's carriers at 300 K", "program": "The DFT code and BoltzTraP2 26.3.1"}, "notes": ["A carrier's mass is the harmonic mean over directions.", "The distance to the next band is the least at one k-point, among the states within 0.1 eV of the edge.", "Values are capped at 50 mₑ. A heavier mass is only rough, and the interpolation's noise can make it far too light.", "Coordinates of k are in the reciprocal axes of the conventional cell.", "The remaining notes are on the crystal's structure and ground state.", "The gap in r²SCAN+rVV10 is typically 20 to 30% too narrow, by our tests."], "caution": "Some of these results are doubtful; see the notes after them.", "values": {"electron_mass_mₑ": 10, "electron_masses_by_direction_mₑ": {"at 19° from the normal to the ac plane": 4.5, "at 6° from a": 14, "at 2° from the normal to the ab plane": "over 50"}, "electron_density_of_states_mass_mₑ": 11, "effective_density_of_conduction_states_at_300_K_per_cm3": 9e+20, "conduction_bottom_at": "near k = (0.39, 0.4, −0.35)", "distance_to_the_next_conduction_band_eV": 0.0, "hole_mass_mₑ": 5.7, "hole_masses_by_direction_mₑ": {"at 8° from a": 2.2, "at 15° from c": 18, "at 13° from the normal to the ac plane": 45}, "hole_density_of_states_mass_mₑ": 5.6, "effective_density_of_valence_states_at_300_K_per_cm3": 3.3e+20, "valence_top_at": "zone-boundary point k = (0.5, 0, −0.5)", "distance_to_the_next_valence_band_eV": 0.15}, "structure": {"cell": {"a": 7.646, "b": 9.205, "c": 11.159, "alpha": 102.71, "beta": 105.83, "gamma": 105.81}, "sites": [["N", "2i", 0.0431, 0.2803, 0.2762], ["N", "2i", 0.1097, 0.3842, 0.6834], ["N", "2i", 0.2228, 0.0212, 0.7953], ["H", "2i", 0.0805, 0.7813, 0.1607], ["H", "2i", 0.1627, 0.4598, 0.0129], ["H", "2i", 0.2431, 0.6269, 0.6139], ["H", "2i", 0.2614, 0.4782, 0.4155], ["H", "2i", 0.3245, 0.052, 0.2243], ["H", "2i", 0.3465, 0.6053, 0.2546], ["H", "2i", 0.3567, 0.2153, 0.7505], ["H", "2i", 0.3477, 0.843, 0.4011], ["H", "2i", 0.4057, 0.7418, 0.5827], ["H", "2i", 0.4477, 0.6181, 0.0159], ["H", "2i", 0.4789, 0.0165, 0.6345], ["H", "2i", 0.5094, 0.2687, 0.1617], ["Cd", "2i", 0.0549, 0.8464, 0.578], ["C", "2i", 0.0159, 0.7388, 0.9519], ["C", "2i", 0.0545, 0.8006, 0.8526], ["C", "2i", 0.1172, 0.8304, 0.0871], ["C", "2i", 0.1306, 0.4114, 0.088], ["C", "2i", 0.1952, 0.9583, 0.8901], ["C", "2i", 0.1825, 0.4203, 0.3112], ["C", "2i", 0.2308, 0.4905, 0.2198], ["C", "2i", 0.2511, 0.9787, 0.1222], ["C", "2i", 0.2937, 0.0457, 0.0253], ["C", "2i", 0.3449, 0.169, 0.8303], ["C", "2i", 0.3569, 0.1375, 0.5094], ["C", "2i", 0.428, 0.2003, 0.0591], ["C", "2i", 0.4527, 0.2624, 0.9611], ["C", "2i", 0.4931, 0.9337, 0.4413], ["O", "2i", 0.0167, 0.7498, 0.3425], ["O", "2i", 0.1456, 0.422, 0.5872], ["O", "2i", 0.1916, 0.0796, 0.5201], ["O", "2i", 0.1971, 0.4756, 0.7967], ["O", "2i", 0.2983, 0.7378, 0.6173], ["O", "2i", 0.396, 0.2423, 0.4571]], "relaxed_in": "r²SCAN+rVV10", "starting_structure": "a measured one from the Crystallography Open Database"}, "ground_state": {"method": "r²SCAN+rVV10", "program": "dft", "energy_above_hull_meV_per_atom": 274, "magnetic_order": "none"}, "notes_on_the_results": {"notes": ["Electrons, whose edge lies at a point near k = (0.39, 0.4, −0.35): 4.53 mₑ at 19° from the normal to the ac plane, 13.7 at 6° from a and 180 at 2° from the normal to the ab plane, with a harmonic mean of 10.0. Their density-of-states mass, with all bands and valleys, is 10.9 mₑ. At the edge's own wavevector, the next band lies 0.10 eV higher. Among the states within 0.1 eV of the edge, that vertical distance falls to zero."], "on_the_method": {"known_error": "We have no test on bands as narrow as its electrons' and holes', whose masses depend strongly on the functional, and whose real carriers often hop as small polarons."}}, "run_times": {"this_property": ["r²SCAN+rVV10 single point with band energies, 6 runs (72 atoms, 18 k-points): from 10 s (bands at 1 k-point) to 92 s (bands at 320 k-points) on 16 vCPUs (AMD EPYC), summing to 5.7 min.", "BoltzTraP2, band interpolation and Boltzmann transport (72 atoms, 9 bands, 522 irreducible k-points): 7 s on 4 vCPUs (AMD EPYC).", "Together these used 91 vCPU-minutes."]}}